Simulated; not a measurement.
{"formula": "K3YPu2S6", "space_group": "C2/m", "property": "Bader charges", "method": {"name": "r²SCAN+rVV10, with Bader's analysis of the density", "program": "our DFT code", "known_error": "In our tests on over 100 crystals, our DFT code's and VASP's mean charges of an element differed by 0.01 e in the median, and by about 0.3 e at most, in perchlorates, where our DFT code's match a calculation with all the electrons."}, "notes": ["A Bader charge is not an oxidation state: in a salt it's usually smaller, and in an alloy it also counts how the atoms share the space.", "Our own script averages the atoms' charges, and gives any maximum of the density on a bond between two like atoms of a non-metal or metalloid to those atoms.", "The values leave out spin–orbit coupling.", "The remaining notes are on the crystal's structure and ground state.", "A partly filled 5f shell has several states in r²SCAN, and a calculation can end in one that is up to 0.1 eV per atom above the lowest, with another gap and another ranking of the magnetic orders.", "r²SCAN puts the filled 5f levels of plutonium too high and the empty ones too low, so the real gap may be much wider than r²SCAN's.", "With spin–orbit coupling a gap in r²SCAN+rVV10 is usually too narrow, so it needn't be nearer the real one than the gap without.", "r²SCAN+rVV10 can choose the wrong magnetic order, or give one to a crystal that really has none."], "caution": "The crystal's structure or ground state is in some doubt; see the notes after the results.", "structure": {"cell": {"a": 7.105, "b": 12.308, "c": 7.614, "beta": 108.06}, "sites": [["K", "2a", 0, 0, 0], ["K", "4g", 0, 0.3327, 0], ["Y", "2d", 0, 0.5, 0.5], ["Pu", "4h", 0, 0.1666, 0.5], ["S", "4i", 0.2403, 0, 0.7057], ["S", "8j", 0.2327, 0.3359, 0.7056]], "relaxed_in": "r²SCAN+rVV10", "starting_structure": "a calculated one from the Alexandria database"}, "values": {"mean_charges_e": {"K": 0.8, "Y": 2.03, "Pu": 1.83, "S": -1.35}, "mean_basin_volumes_Å3": {"K": 20.9, "Y": 14.7, "Pu": 20.7, "S": 33.0}}, "ground_state": {"method": "r²SCAN+rVV10", "program": "our DFT code", "energy_above_hull_meV_per_atom": 0, "magnetic_order": "antiferromagnetic"}, "notes_on_the_results": {"notes": ["The remaining notes are on the crystal's structure and ground state.", "The ground state's moments on plutonium are the spins alone, without the orbital moments that spin–orbit coupling brings. The real moments on plutonium, and their order, may be quite different, or they may vanish.", "In its magnetic order, a distortion shifts atoms by up to 0.01 Å, which is averaged out in the structure that is given.", "The ground state's band edges weren't searched for again with spin–orbit coupling, so its gap with that may be too wide."]}, "run_times": {"this_property": ["Our DFT code, r²SCAN+rVV10 single point with Bader charges (48 atoms, 48 k-points, spin-polarised): 16 min on 32 vCPUs (Intel Xeon)."]}}